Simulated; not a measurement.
{"material": "TiAl(101) on HfC(110) (rock salt structure)", "family": "metal films on conducting carbides and nitrides", "design": {"metal": "TiAl(101)", "substrate": "HfC(110)"}, "interface": "TiAl(101) on HfC(110) (rock salt structure)", "metal_structure": "L1₀", "model": "A clean film on a clean face, at 0 K. It is strained to a common cell with at least six of its atoms to a layer, and never to a smaller one or a multiple of that, even where the two lattices match, so it usually meets the face at many different sites. The work of adhesion is the work to part them, or twice the metal's surface energy if that is less. The contact angle follows from it by the Young–Dupré equation.", "method": "r²SCAN+rVV10 with PAW, in the DFT code. The learned potential PET-MAD searched for the face's reconstruction and the film's placing, and DFT relaxed the lowest that it found, with the ceramic's lower half held and the film's outer layers rigid. There is no dipole correction. The film was laid on two reconstructions. The first is from a search of the face's smallest cell, and the second is the lowest that fits this cell from further searches, of larger cells too. The work is counted from the more stable interface, which is the first, to the lower of the two bare slabs and of the two free films. The structures, the distances and the work before the sides relax are that interface's. The ceramic's surface energy is that of the lowest reconstruction that PET-MAD found in short searches of the face's smallest cell and of larger ones, by r²SCAN+rVV10, with its own PAW datasets and a smooth cutoff centred on 390 eV. It was relaxed on the slab's top, and the underside's share was taken off, so that the value is for a slab with it on both faces. A longer search might lower it. Each material's crystal, the ceramic's surface energy and the metal's were calculated once beforehand, and aren't among this design's timed runs. The crystals are from the DFT code, and a surface energy whose method isn't given above is from the DFT code.", "check_against_measurements": {"summary": "The work of adhesion was compared with published wetting, mostly read at second hand (Samsonov 1980, Xiao 1996, Nicholas 1998, Frage 2002, and others). Nearly all is of liquid drops, whose works were divided by 0.78, the median ratio of the liquids' measured tensions to the calculated surface energies. Only six pairs on these crystals were scored, too few for a verdict. Changes between Ag, Cu, Co and Ni on TiN were 0.89 J/m² off, against 1.68 for predicting none. The one change of substrate was 2.7 J/m² off, against a single doubtful angle for Co on ZrN, so the least change is supported only for a change of metal. On TiN and TiC, Ag, Cu, Co and Sn came out 0.5 to 1.2 J/m² too high. Pairs that reacted in the laboratory or were disputed were left out, though some are allowed here, such as Co on TiC. The angle was not scored, and the height is unchecked. Those six are all on the rock salt structure. Two that were found later, Cu on Mo₂C and Ag on Ti₂SnC, were missed by 0.1 and 0.2 J/m². The second was calculated to wet fully, so its value is just twice silver's surface energy. The other structures are unchecked, as are films of Sb, Bi and compounds.", "properties": {"work of adhesion": {"bar": "missed, with an error in a change of 1.30 J/m² where at most 0.45 was allowed, on 4 independent changes where 8 were needed", "least_change_taken_as_resolved": "1.5 J/m²"}}}, "warnings": ["The film is perfectly ordered, and none of its elements is let gather at a face. Its contact angle is only formal."], "caution": "Some of these results are doubtful; see the notes after them.", "work_of_adhesion_J_per_m2": null, "work_to_part_J_per_m2": 4.85, "work_to_part_before_sides_relax_J_per_m2": 6.52, "work_to_part_by_PET_MAD_J_per_m2": null, "given_back_as_sides_relax_J_per_m2": null, "contact_angle_degrees": null, "metal_surface_energy_J_per_m2": 2.05, "ceramic_surface_energy_mean_of_both_faces_J_per_m2": 3.9, "first_layer_above_highest_ceramic_atom_angstrom": 2.0, "first_layer_to_nearest_ceramic_atom": {"Al–C": {"least_angstrom": 3.32, "mean_angstrom": 3.45, "film_atoms": 7, "film_atoms_near_the_least": 7, "near_means_within_angstrom": 0.35}, "Al–Hf": {"least_angstrom": 2.77, "mean_angstrom": 2.81, "film_atoms": 7, "film_atoms_near_the_least": 7, "near_means_within_angstrom": 0.35}, "Ti–C": {"least_angstrom": 2.0, "mean_angstrom": 2.07, "film_atoms": 7, "film_atoms_near_the_least": 7, "near_means_within_angstrom": 0.35}, "Ti–Hf": {"least_angstrom": 3.13, "mean_angstrom": 3.16, "film_atoms": 7, "film_atoms_near_the_least": 7, "near_means_within_angstrom": 0.35}}, "in_the_top_angstrom_of_a_cell_of_the_bare_face": "1 C and 1 Hf, for the reconstruction under the film", "area_angstrom2": 91.0, "film_principal_strains": [0.0001, -0.0613], "angle_as_laid_between_film_shortest_in_plane_bond_and_face_shortest_repeat_degrees": 0.0, "k_mesh": [6, 2, 1], "crystals": ["TiAl is indexed in P4/mmm, with a = 2.806 Å, c = 4.057 Å, as DFT relaxed it. It started from the Materials Project's entry mp-1953, which PET-MAD relaxed first."], "structure_relaxed_by_PET_MAD": {"cell_angstrom": [[0.0, 4.63, 0.0], [-19.644, 0.0, 0.0], [0.0, 0.0, 26.814]], "elements": ["C", "C", "C", "C", "C", "C", "Hf", "Hf", "Hf", "Hf", "Hf", "Hf", "C", "C", "C", "C", "C", "C", "Hf", "Hf", "Hf", "Hf", "Hf", "Hf", "C", "C", "C", "C", "C", "C", "Hf", "Hf", "Hf", "Hf", "Hf", "Hf", "C", "C", "C", "C", "C", "C", "Hf", "Hf", "Hf", "Hf", "Hf", "Hf", "C", "C", "C", "C", "C", "C", "Hf", "Hf", "Hf", "Hf", "Hf", "Hf", "Ti", "Ti", "Ti", "Ti", "Ti", "Ti", "Ti", "Al", "Al", "Al", "Al", "Al", "Al", "Al", "Ti", "Ti", "Ti", "Ti", "Ti", "Ti", "Ti", "Al", "Al", "Al", "Al", "Al", "Al", "Al", "Ti", "Ti", "Ti", "Ti", "Ti", "Ti", "Ti", "Al", "Al", "Al", "Al", "Al", "Al", "Al", "Ti", "Ti", "Ti", "Ti", "Ti", "Ti", "Ti", "Al", "Al", "Al", "Al", "Al", "Al", "Al"], "positions_angstrom": [[-16.37, 2.315, 5.5], [-13.096, 2.315, 5.5], [-9.822, 2.315, 5.5], [-6.548, 2.315, 5.5], [-3.274, 2.315, 5.5], [-19.644, 2.315, 5.5], [-16.371, 0.001, 5.58], [-13.097, 0.001, 5.58], [-9.822, 0.001, 5.58], [-6.548, 0.001, 5.58], [-3.274, 0.001, 5.58], [-0.0, 0.001, 5.58], [-14.734, 0.001, 7.022], [-11.46, 0.001, 7.022], [-8.186, 0.001, 7.022], [-4.912, 0.001, 7.022], [-1.638, 0.001, 7.022], [-18.008, 0.001, 7.022], [-14.733, 2.316, 7.056], [-11.459, 2.316, 7.056], [-8.185, 2.316, 7.056], [-4.911, 2.316, 7.056], [-1.637, 2.316, 7.056], [-18.007, 2.316, 7.056], [-16.37, 2.315, 8.716], [-13.096, 2.315, 8.716], [-9.822, 2.315, 8.716], [-6.548, 2.315, 8.716], [-3.274, 2.315, 8.716], [0.0, 2.315, 8.716], [-16.37, 0.0, 8.716], [-13.096, 0.0, 8.716], [-9.822, 0.0, 8.716], [-6.548, 0.0, 8.716], [-3.274, 0.0, 8.716], [0.0, 0.0, 8.716], [-14.747, -0.004, 10.329], [-11.48, 0.001, 10.356], [-8.204, 0.002, 10.42], [-4.893, 0.002, 10.419], [-1.619, 0.001, 10.355], [-17.996, -0.004, 10.329], [-14.75, 2.313, 10.318], [-11.484, 2.318, 10.348], [-8.209, 2.318, 10.397], [-4.89, 2.318, 10.396], [-1.614, 2.317, 10.346], [-17.991, 2.313, 10.32], [-16.372, 2.306, 12.032], [-13.225, 2.312, 12.014], [-10.035, 2.318, 12.134], [-6.545, 2.313, 12.075], [-3.064, 2.319, 12.131], [0.127, 2.31, 12.019], [-16.372, -0.007, 11.81], [-13.137, -0.001, 11.822], [-9.888, 0.005, 11.903], [-6.548, 0.004, 11.901], [-3.209, 0.005, 11.901], [0.038, -0.002, 11.822], [-6.556, 6.942, 14.071], [-9.277, 6.933, 14.066], [-11.845, 6.94, 13.485], [-14.85, 6.894, 13.474], [-17.898, 6.89, 13.479], [-20.904, 6.938, 13.487], [-23.479, 6.932, 14.061], [-5.126, 4.618, 14.416], [-7.981, 4.62, 14.413], [-10.84, 4.606, 14.512], [-13.586, 4.522, 14.534], [-16.372, 4.494, 14.545], [-19.165, 4.517, 14.533], [-21.915, 4.604, 14.514], [-6.556, 3.873, 16.684], [-9.348, 3.876, 16.708], [-12.156, 3.853, 16.752], [-14.967, 3.88, 16.77], [-17.788, 3.882, 16.769], [-20.601, 3.855, 16.753], [-23.409, 3.877, 16.709], [-5.154, 6.201, 16.598], [-7.959, 6.2, 16.599], [-10.765, 6.206, 16.58], [-13.57, 6.215, 16.538], [-16.381, 6.23, 16.511], [-19.19, 6.216, 16.53], [-21.995, 6.208, 16.58], [-6.558, 5.508, 19.006], [-9.364, 5.508, 19.006], [-12.17, 5.508, 19.006], [-14.976, 5.508, 19.006], [-17.783, 5.508, 19.006], [-20.589, 5.508, 19.006], [-23.396, 5.508, 19.006], [-5.154, 7.823, 19.006], [-7.961, 7.823, 19.006], [-10.767, 7.823, 19.006], [-13.573, 7.823, 19.006], [-16.38, 7.823, 19.006], [-19.186, 7.823, 19.006], [-21.992, 7.823, 19.006], [-6.558, 7.006, 21.314], [-9.364, 7.006, 21.314], [-12.17, 7.006, 21.314], [-14.976, 7.006, 21.314], [-17.783, 7.006, 21.314], [-20.589, 7.006, 21.314], [-23.396, 7.006, 21.314], [-5.154, 4.691, 21.314], [-7.961, 4.691, 21.314], [-10.767, 4.691, 21.314], [-13.573, 4.691, 21.314], [-16.38, 4.691, 21.314], [-19.186, 4.691, 21.314], [-21.992, 4.691, 21.314]]}, "structure_relaxed_by_DFT": {"cell_angstrom": [[0.0, 4.63, 0.0], [-19.644, 0.0, 0.0], [0.0, 0.0, 26.814]], "elements": ["C", "C", "C", "C", "C", "C", "Hf", "Hf", "Hf", "Hf", "Hf", "Hf", "C", "C", "C", "C", "C", "C", "Hf", "Hf", "Hf", "Hf", "Hf", "Hf", "C", "C", "C", "C", "C", "C", "Hf", "Hf", "Hf", "Hf", "Hf", "Hf", "C", "C", "C", "C", "C", "C", "Hf", "Hf", "Hf", "Hf", "Hf", "Hf", "C", "C", "C", "C", "C", "C", "Hf", "Hf", "Hf", "Hf", "Hf", "Hf", "Ti", "Ti", "Ti", "Ti", "Ti", "Ti", "Ti", "Al", "Al", "Al", "Al", "Al", "Al", "Al", "Ti", "Ti", "Ti", "Ti", "Ti", "Ti", "Ti", "Al", "Al", "Al", "Al", "Al", "Al", "Al", "Ti", "Ti", "Ti", "Ti", "Ti", "Ti", "Ti", "Al", "Al", "Al", "Al", "Al", "Al", "Al", "Ti", "Ti", "Ti", "Ti", "Ti", "Ti", "Ti", "Al", "Al", "Al", "Al", "Al", "Al", "Al"], "positions_angstrom": [[-16.37, 2.315, 5.5], [-13.096, 2.315, 5.5], [-9.822, 2.315, 5.5], [-6.548, 2.315, 5.5], [-3.274, 2.315, 5.5], [-19.644, 2.315, 5.5], [-16.371, 0.001, 5.58], [-13.097, 0.001, 5.58], [-9.822, 0.001, 5.58], [-6.548, 0.001, 5.58], [-3.274, 0.001, 5.58], [-0.0, 0.001, 5.58], [-14.734, 0.001, 7.022], [-11.46, 0.001, 7.022], [-8.186, 0.001, 7.022], [-4.912, 0.001, 7.022], [-1.638, 0.001, 7.022], [-18.008, 0.001, 7.022], [-14.733, 2.316, 7.056], [-11.459, 2.316, 7.056], [-8.185, 2.316, 7.056], [-4.911, 2.316, 7.056], [-1.637, 2.316, 7.056], [-18.007, 2.316, 7.056], [-16.37, 2.315, 8.716], [-13.096, 2.315, 8.716], [-9.822, 2.315, 8.716], [-6.548, 2.315, 8.716], [-3.274, 2.315, 8.716], [0.0, 2.315, 8.716], [-16.37, 0.0, 8.716], [-13.096, 0.0, 8.716], [-9.822, 0.0, 8.716], [-6.548, 0.0, 8.716], [-3.274, 0.0, 8.716], [0.0, 0.0, 8.716], [-14.743, -0.01, 10.32], [-11.476, -0.004, 10.354], [-8.201, -0.003, 10.422], [-4.896, -0.003, 10.422], [-1.621, -0.005, 10.354], [-17.998, -0.01, 10.32], [-14.746, 2.307, 10.286], [-11.471, 2.31, 10.306], [-8.192, 2.314, 10.367], [-4.904, 2.314, 10.366], [-1.626, 2.31, 10.307], [-17.995, 2.307, 10.286], [-16.371, 2.297, 12.018], [-13.229, 2.302, 12.015], [-10.022, 2.309, 12.104], [-6.549, 2.306, 12.013], [-3.077, 2.308, 12.102], [0.131, 2.302, 12.016], [-16.371, -0.014, 11.821], [-13.135, -0.01, 11.827], [-9.882, -0.006, 11.9], [-6.549, -0.006, 11.908], [-3.216, -0.006, 11.899], [0.038, -0.01, 11.828], [-6.551, 6.934, 14.016], [-9.243, 6.942, 14.054], [-11.772, 6.935, 13.429], [-14.824, 6.843, 13.441], [-17.917, 6.842, 13.441], [-20.968, 6.933, 13.434], [-23.503, 6.942, 14.05], [-5.128, 4.623, 14.43], [-7.974, 4.623, 14.43], [-10.842, 4.601, 14.515], [-13.587, 4.465, 14.556], [-16.375, 4.403, 14.58], [-19.161, 4.463, 14.557], [-21.906, 4.599, 14.516], [-6.553, 3.913, 16.72], [-9.352, 3.926, 16.733], [-12.155, 3.907, 16.798], [-14.962, 3.946, 16.821], [-17.788, 3.946, 16.821], [-20.595, 3.909, 16.799], [-23.398, 3.926, 16.734], [-5.155, 6.244, 16.576], [-7.95, 6.244, 16.576], [-10.764, 6.261, 16.537], [-13.567, 6.284, 16.454], [-16.375, 6.308, 16.411], [-19.183, 6.286, 16.452], [-21.986, 6.262, 16.536], [-6.554, 5.598, 19.006], [-9.36, 5.598, 19.006], [-12.166, 5.598, 19.006], [-14.972, 5.598, 19.006], [-17.779, 5.598, 19.006], [-20.585, 5.598, 19.006], [-23.392, 5.598, 19.006], [-5.15, 7.913, 19.006], [-7.957, 7.913, 19.006], [-10.763, 7.913, 19.006], [-13.569, 7.913, 19.006], [-16.376, 7.913, 19.006], [-19.182, 7.913, 19.006], [-21.988, 7.913, 19.006], [-6.554, 7.096, 21.314], [-9.36, 7.096, 21.314], [-12.166, 7.096, 21.314], [-14.972, 7.096, 21.314], [-17.779, 7.096, 21.314], [-20.585, 7.096, 21.314], [-23.392, 7.096, 21.314], [-5.15, 4.781, 21.314], [-7.957, 4.781, 21.314], [-10.763, 4.781, 21.314], [-13.569, 4.781, 21.314], [-16.376, 4.781, 21.314], [-19.182, 4.781, 21.314], [-21.988, 4.781, 21.314]]}, "notes_on_the_results": {"warnings": ["The film lies on a reconstruction that, when bare, is 0.27 J/m² above the other. The work to part assumes that the face has time to rebuild as it's bared, and would be 5.13 J/m² if it hadn't. A film that is laid cold may stay on the lower reconstruction, where it takes 3.75 J/m² to part.", "The face's reconstructions come from short searches, so the film or the bare face may prefer yet another.", "To fit the cell, the film's area is changed by over 5%, and the work to part is that strained film's."], "why_null": "work_to_part_by_PET_MAD_J_per_m2 and given_back_as_sides_relax_J_per_m2 weren't calculated for the slabs that give the work to part. Values of work_of_adhesion_J_per_m2 and contact_angle_degrees that aren't known to be sound are left out."}, "run_times": ["search of a film's placings with PET-MAD (116 atoms): 116 s on 16 vCPUs (AMD EPYC).", "r²SCAN+rVV10 relaxation of a slab, 5 runs (56 to 116 atoms): 36 to 653 s each on 16 vCPUs (AMD EPYC, Intel Xeon).", "r²SCAN+rVV10 single point of a bare slab, 2 runs (60 atoms): 43 to 62 s each on 16 vCPUs (AMD EPYC, Intel Xeon).", "r²SCAN+rVV10 single point of a bare film in the DFT code, 2 runs (56 atoms): 16 to 30 s each on 16 vCPUs (AMD EPYC, Intel Xeon).", "r²SCAN+rVV10 single point of a joined cell, 2 runs (116 atoms): 115 to 224 s each on 16 vCPUs (Intel Xeon).", "search of a film's placings with PET-MAD (116 atoms): 112 s on 16 vCPUs (Intel Xeon).", "r²SCAN+rVV10 relaxation of a joined cell (116 atoms): 155 s on 16 vCPUs (AMD EPYC).", "r²SCAN+rVV10 relaxation of a bare slab, 2 runs (60 atoms): 112 to 886 s each on 16 vCPUs (Intel Xeon).", "r²SCAN+rVV10 relaxation of a bare film in the DFT code, 2 runs (56 atoms): 101 to 241 s each on 16 vCPUs (AMD EPYC, Intel Xeon)."]}